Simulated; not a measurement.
{"formula": "La3N2", "space_group": "R-3m", "property": "Bader charges", "method": {"name": "r²SCAN+rVV10, with Bader's analysis of the density", "program": "our DFT code", "known_error": "In our tests on over 100 crystals, our DFT code's and VASP's mean charges of an element differed by 0.01 e in the median, and by about 0.3 e at most, in perchlorates, where our DFT code's match a calculation with all the electrons."}, "notes": ["Sites are numbered by element in the order of the structure's list, and are given only where an element's atoms differ by 0.05 e or more.", "A Bader charge is not an oxidation state: in a salt it's usually smaller, and in an alloy it also counts how the atoms share the space.", "Our own script averages the atoms' charges, and gives any maximum of the density on a bond between two like atoms of a non-metal or metalloid to those atoms.", "Electrons between the atoms, as in an electride, count as an atom's unless the density has a maximum there."], "caution": "The crystal's structure or ground state is in some doubt; see the notes after the results.", "structure": {"cell": {"a": 3.68, "c": 29.122}, "sites": [["La", "3a", 0, 0, 0], ["La", "6c", 0, 0, 0.2329], ["N", "6c", 0, 0, 0.3902]], "relaxed_in": "r²SCAN+rVV10", "starting_structure": "a calculated one from the Alexandria database"}, "values": {"mean_charges_e": {"La": 1.27, "N": -1.81}, "charges_of_unlike_sites_e": {"La1": 1.52, "La2": 1.15}, "mean_basin_volumes_Å3": {"La": 26.5, "N": 15.4}, "electrons_outside_the_atoms_per_formula_unit": 0.21}, "ground_state": {"method": "r²SCAN+rVV10", "program": "our DFT code", "energy_above_hull_meV_per_atom": 9, "magnetic_order": "none"}, "notes_on_the_results": {"notes": ["The density has maxima away from the nuclei, whose 0.21 electrons per formula unit belong to no atom.", "The basins leave out 3% of the cell, where the density is under 0.001 electrons per bohr³ or belongs to no atom.", "The remaining notes are on the crystal's structure and ground state.", "Another structure of this formula, one from OQMD in space group P-3m1, lies 5 meV per atom below the crystal."]}, "run_times": {"this_property": ["Our DFT code, r²SCAN+rVV10 single point with Bader charges (5 atoms, 784 k-points): 14 s on 4 vCPUs (AMD EPYC)."]}}